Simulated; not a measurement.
{"formula": "MgZn2Al", "space_group": "P4/mmm", "property": "plasma frequency and Fermi velocity", "method": {"name": "r²SCAN", "program": "The DFT code and BoltzTraP2 26.3.1", "known_error": "In our tests on 28 metals, its plasma frequencies missed the measured ones by 13% in the median and were mostly too high, most of all in the magnets Fe and FeSn, at 1.7 and 2.6 times the measured."}, "notes": ["BoltzTraP2 interpolated the bands from 294 irreducible k-points. The sums over the Fermi surface are at 300 K, without spin–orbit coupling. The plasma frequency is Drude's, unscreened. All electrons are taken to have one mean free path λ, which isn't calculated. Correlations that make electrons heavier are left out."], "values": {"plasma_frequency_eV": 9.32, "rms_fermi_velocity_1e5_m_per_s": 13.6, "resistivity_times_mean_free_path_1e-16_ohm_m2": 7.92, "lowest_plasma_frequency_eV": 9.07, "highest_plasma_frequency_eV": 9.79, "resistivity_times_mean_free_path_along_best_axis_1e-16_ohm_m2": 7.27, "resistivity_times_mean_free_path_along_worst_axis_1e-16_ohm_m2": 8.3}, "structure": {"cell": {"a": 4.079, "c": 3.906}, "sites": [["Mg", "1a", 0, 0, 0], ["Zn", "2e", 0, 0.5, 0.5], ["Al", "1c", 0.5, 0.5, 0]], "relaxed_in": "r²SCAN", "starting_structure": "a calculated one from the Alexandria database"}, "ground_state": {"method": "r²SCAN", "program": "dft", "energy_above_hull_meV_per_atom": 112, "magnetic_order": "none"}, "notes_on_the_results": {"notes": ["The plasma frequency is 9.07 eV in the ab plane and 9.79 along c, with a root mean square of 9.32. On their own k-mesh, these sums have 0.29 states per eV and atom at the Fermi level.", "The resistivity times λ is 8.30 × 10⁻¹⁶ Ω m² in the ab plane and 7.27 along c, with a harmonic mean of 7.92."]}, "run_times": {"this_property": ["r²SCAN single point with band energies, 3 runs (4 atoms, 640 k-points): from 6 s (bands at 115 k-points) to 11 s (bands at 294 k-points) on 4 vCPUs (AMD EPYC), summing to 27 s.", "BoltzTraP2, band interpolation and Boltzmann transport, 2 runs (4 atoms, 6 bands): 9 s (115 irreducible k-points) and 11 s (294 irreducible k-points) on 4 vCPUs (Intel Xeon).", "Together these used 3.1 vCPU-minutes."]}}